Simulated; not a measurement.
{"formula": "SrS", "space_group": "Fm-3m", "property": "lattice thermal conductivity", "of": {"temperature_K": 600}, "method": {"name": "the phonons' Boltzmann equation with three-phonon, four-phonon and isotope scattering, and wave-like tunnelling between branches, on forces from r²SCAN+rVV10", "program": "The DFT code, phono3py 4.13 and FourPhonon 1.3, with our own scripts for the force constants", "known_error": "In our test of r²SCAN near 300 K on 44 crystals that are bonded in three dimensions, it lay typically 13% above single crystals' measured values and 50% above polycrystals', and one in ten was off by a factor of 2."}, "notes": ["The conductivity is a mean over directions, for the perfect lattice as it is at 0 K, whether or not that survives to this temperature.", "The force constants were fitted to the forces in 72 randomly displaced supercells, with Born charges found by perturbation theory with r²SCAN.", "The strongest bonds set the cubic forces' share, which says little of a loosely held atom.", "The carriers' medians are weighted by the heat that each mode carries, and that of the free path needn't be the product of the other two. These medians follow whichever modes still carry the heat, so more scattering can raise them.", "Branches are counted from the lowest at each wavevector.", "The phonons' mesh has 9,261 wavevectors, and a listed mode's share of the heat is that of all its equivalent wavevectors together. The modes nearest Γ also stand for the longer waves that the mesh misses, so their shares, and those of the lowest frequencies, depend on the mesh. The four-phonon rates are sampled at random, so the lifetime and share of a mode that is scattered mostly that way can be far off.", "Tunnelling between branches is in the conductivity, and is left out of the shares of the heat and of the medians.", "The grains' walls are taken to scatter every phonon.", "Wavevectors q are in the reciprocal axes of the conventional cell.", "The remaining notes are on the crystal's structure and ground state.", "The gap in r²SCAN+rVV10 is typically 20 to 30% too narrow, by our tests."], "values": {"conductivity_W_per_m_K": 6.3, "isotopically_pure_conductivity_W_per_m_K": 6.3, "conductivity_in_100_nm_grains_W_per_m_K": 3.8, "frequency_below_which_heat_is_carried_in_100_nm_grains_cm-1": {"50%": 90, "90%": 150}, "percent_of_heat_by_the_lowest_three_branches_in_100_nm_grains": 96, "lattice_thermal_diffusivity_mm2_per_s": 4.2, "isochoric_heat_capacity_MJ_per_m3_K": 1.5, "heat_carriers": {"median_free_path_nm": 27, "median_speed_km_per_s": 2.7, "median_lifetime_ps": 9.9, "percent_of_heat_capacity_that_carries_half_the_heat": 2.1}, "frequency_below_which_heat_is_carried_cm-1": {"50%": 64, "90%": 141}, "percent_of_heat_by_frequency_cm-1": {"0 to 20": 9, "20 to 40": 28, "40 to 60": 10, "60 to 80": 15, "80 to 100": 12, "100 to 120": 10, "120 to 140": 6, "140 to 160": 6, "over 160": 4}, "percent_of_heat_by_branch": {"1": 37, "2": 24, "3": 37, "4": 0, "5": 1, "6": 2}, "modes_that_carry_the_most_heat": [{"branch": 3, "at": "q = (1/21, 1/21, 1/21)", "equivalent_wavevectors": 8, "frequency_cm-1": 23, "speed_km_per_s": 5.0, "lifetime_ps": 290, "percent_of_heat": 13.7}, {"branch": 1, "at": "q = (2/21, 2/21, 0)", "equivalent_wavevectors": 12, "frequency_cm-1": 20, "speed_km_per_s": 2.7, "lifetime_ps": 240, "percent_of_heat": 3.9}, {"branch": 1, "at": "q = (2/21, 0, 0)", "equivalent_wavevectors": 6, "frequency_cm-1": 14, "speed_km_per_s": 2.7, "lifetime_ps": 390, "percent_of_heat": 3.8}, {"branch": 2, "at": "q = (2/21, 0, 0)", "equivalent_wavevectors": 6, "frequency_cm-1": 14, "speed_km_per_s": 2.7, "lifetime_ps": 390, "percent_of_heat": 3.8}, {"branch": 1, "at": "q = (4/21, 2/21, 0)", "equivalent_wavevectors": 24, "frequency_cm-1": 32, "speed_km_per_s": 2.6, "lifetime_ps": 110, "percent_of_heat": 2.6}, {"branch": 1, "at": "q = (1/7, 1/21, 1/21)", "equivalent_wavevectors": 24, "frequency_cm-1": 26, "speed_km_per_s": 3.0, "lifetime_ps": 31, "percent_of_heat": 1.1}, {"branch": 2, "at": "q = (1/7, 1/21, 1/21)", "equivalent_wavevectors": 24, "frequency_cm-1": 27, "speed_km_per_s": 3.4, "lifetime_ps": 23, "percent_of_heat": 1.1}, {"branch": 3, "at": "q = (2/21, 2/21, 2/21)", "equivalent_wavevectors": 8, "frequency_cm-1": 45, "speed_km_per_s": 4.9, "lifetime_ps": 31, "percent_of_heat": 1.0}], "heat_capacity_weighted_anharmonic_linewidth_percent_of_frequency": 2.5, "that_linewidth_without_four_phonon_scattering_percent": 1.4, "cubic_forces_at_classical_thermal_displacements_percent_of_harmonic": 23, "four_phonon_percent_of_heat_carrying_phonons_scattering": 18, "tunnelling_percent_of_conductivity": 1}, "structure": {"cell": {"a": 6.016}, "sites": [["Sr", "4a", 0, 0, 0], ["S", "4b", 0.5, 0.5, 0.5]], "relaxed_in": "r²SCAN+rVV10", "starting_structure": "a measured one from the Crystallography Open Database"}, "ground_state": {"method": "r²SCAN+rVV10", "program": "dft", "energy_above_hull_meV_per_atom": 0, "magnetic_order": "none"}, "notes_on_the_results": {"notes": ["The conductivity would be 25% higher without four-phonon scattering, and 1% lower in the relaxation-time approximation.", "Our own correction for the longest sound waves, which phono3py's mesh samples poorly, gives 10% of the conductivity.", "By the fitted force constants, the lowest optical mode at Γ is 190 cm⁻¹, with 73% of its kinetic energy on S and 27% on Sr; and the lowest mode of the waves that double the cell, at X, is 88 cm⁻¹, moving the atoms mostly across the wavevector, with 82% of its kinetic energy on Sr and 18% on S.", "A separate calculation of its harmonic spectrum, by frozen waves, found no imaginary mode at its own wavevectors."]}, "run_times": {"this_property": ["Drawing of randomly displaced supercells: 1 s on 4 vCPUs (AMD EPYC).", "r²SCAN+rVV10 single point, 44 runs: from 7 s (30 atoms, 8 k-points) to 34 s (30 atoms, 3×3×3 k-mesh) on 16 vCPUs, summing to 6.8 min.", "r²SCAN+rVV10 single point, 32 runs: from 8 s (16 atoms, 12 k-points) to 17 s (26 atoms, 9 k-points) on 4 vCPUs (AMD EPYC), summing to 6.5 min.", "r²SCAN DFPT permittivity and Born charges with their ground state (2 atoms, 6×6×6 k-mesh, further k-points of its own for the field's response): 5 s on 4 vCPUs (AMD EPYC).", "phono3py and FourPhonon, phonon Boltzmann transport with three-phonon scattering and randomly sampled four-phonon processes, after a fit of force constants to given forces (2 atoms, 9,261 three-phonon q-points): 1.7 min on 16 vCPUs (AMD EPYC).", "Together these used 2.7 vCPU-hours."]}}